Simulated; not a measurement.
{"formula": "BaPd2BiSb", "space_group": "P2_1/m", "property": "optical response and colour of a metal", "method": {"name": "r²SCAN+rVV10", "program": "dft", "known_error": "In our tests on 21 metals, its reflectance near 633 nm missed the measured one by 4 percentage points in the median, but by 19 to 28 in copper, TiN and AuAl₂, and in an earlier test by 38 in VN."}, "notes": ["The spectrum is that of independent particles, without local fields or spin–orbit coupling. The free electrons' damping isn't calculated, but taken as 0.1 eV. The transitions between bands are smeared by 0.1 eV, and their lifetimes, which would smooth peaks and dips, are left out.", "A reflectance is a flat surface's at normal incidence, and the colour is that of its mirror reflection in daylight. They and ε are means over polarisations. The film is free-standing and has that mean ε, and the sunlight is AM1.5G. The sphere is far smaller than the wavelength, and a value for a range is a mean over photon energy. The dip is the lowest clear local minimum from 390 to 750 nm, and its place is only rough.", "The lowest plasmon is taken as the first energy at which ε₁ rises through zero with an ε₂ under 2, or under 5 if that zero is sharp. The strongest peak of energy loss can lie far higher. Over 8 eV ε₁ often grazes zero, so the plasmon can be many eV wide, and another zero could have counted. Its energy hasn't been tested against measurement."], "structure": {"cell": {"a": 4.81, "b": 4.785, "c": 10.872, "beta": 90.76}, "sites": [["Ba", "2e", 0.2462, 0.25, 0.2386], ["Pd", "2e", 0.2515, 0.25, 0.6379], ["Pd", "2e", 0.7843, 0.25, 0.0008], ["Bi", "2e", 0.749, 0.25, 0.5004], ["Sb", "2e", 0.2708, 0.25, 0.8831]], "relaxed_in": "r²SCAN+rVV10", "starting_structure": "a calculated one, made by putting other elements into a structure from the Materials Project or the Crystallography Open Database and relaxing it with the learned potential PET-OMat"}, "values": {"unscreened_plasma_energy_of_free_electrons_eV": 3.93, "least_unscreened_plasma_energy_over_polarisations_eV": 1.92, "polarisation_of_plasmon_and_onset": "in the direction in which the crystal conducts best", "lowest_plasmon_eV": 11.78, "interband_onset_eV": null, "reflectance_percent": {"450 nm": 29, "550 nm": 38, "633 nm": 57, "650 nm": 59}, "permittivity_at_633_nm": {"ε1": -5.3, "ε2": 7.4}, "dip_in_reflectance": {"wavelength_nm": 480, "reflectance_percent": 25}, "interband_ε2": {"0.5 eV": 80, "0.75 eV": 42, "1 eV": 27, "1.25 eV": 20, "1.5 eV": 12, "2 eV": 6.8, "3 eV": 8.3, "5 eV": 7.6}, "plasmonic_quality_−ε1/ε2_at_633_nm": 0.71, "colour_CIELAB": {"L*": 70, "a*": 13, "b*": 17, "C*": 21}, "sunlight_absorbed_by_an_opaque_piece_percent": 42, "daylight_through_a_10_nm_film_percent": 56, "width_of_hyperbolic_range_eV": 0.0, "absorption_of_a_small_sphere_in_water_um2_per_um3": {"400 to 700 nm": 27, "700 to 1350 nm": 7.0}, "mean_interband_ε2_from_800_to_2500_nm": 32}, "ground_state": {"method": "r²SCAN+rVV10", "program": "dft", "energy_above_hull_meV_per_atom": 0, "magnetic_order": "none"}, "notes_on_the_results": {"notes": ["The free electrons' plasma energy is 3.93 eV (4.6 along a, 4.6 along b and 1.9 along c). The plasmon is given for light polarised in the direction in which the crystal conducts best. That polarisation's ε₁ first rises through zero at 2.52 eV, but with an ε₂ of 5.6 that is too damped to count as a plasmon. The lowest zero that is sharp, or has little loss, is the plasmon at 11.78 eV.", "Up to 8 eV, the mean ε₂ of the transitions between bands has a local peak of 8.9 at 3.2 eV. For light polarised in the direction in which the crystal conducts best, the ε₂ of the transitions between bands is already over 1 at 0.3 eV, the lowest energy that is looked at, so no onset is given. A clear window, in which it stays under 1 just above the plasmon, is looked for only where the plasmon lies under 5 eV.", "At 633 nm, depending on the polarisation, the reflectance runs from 55 to 59%, a contrast of 4 points.", "Between 0.5 and 5 eV, a small sphere of it in water absorbs with its most prominent peak at 2.17 eV, where its cross-section for each volume is 40 μm² per μm³ and ε is −2.0 + 4.4i for the polarisation that absorbs most. By 5 eV that cross-section has risen further, to 57. The sphere's plasmon needs ε₁ near −3.5 and a small ε₂.", "From 4.95 eV to 5.79 eV, ε₁ is negative for one polarisation and positive for another, and that is the widest of several such stretches. But to count as hyperbolic it has to be larger in size than ε₂ in both, and no such range is 0.05 eV wide. Within that stretch it comes nearest at 5.12 eV, where ε is −0.31 + 6.6i at 16° from a and 0.41 + 8.3i at 17° from c."]}, "run_times": {"this_property": ["r²SCAN+rVV10 single point with independent-particle optics (10 atoms, 252 k-points, 126-point k-mesh for the optics, 178 bands, k·p interpolation between the k-points): 39 s on 16 vCPUs (AMD EPYC)."]}}